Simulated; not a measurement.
{"formula": "C10H10ClCrNO3", "space_group": "P-1", "property": "orbital make-up of the electronic states", "method": {"name": "r²SCAN+rVV10, with Löwdin's projections of the states", "program": "our DFT code", "known_error": "In our tests on 61 crystals, our DFT code and VASP agreed within 0.05 eV on a centre and 1 point on a share nine times in ten, but another choice of orbitals often changes a share by 10 to 60% of itself, and typically moves a centre by 0.1 eV, or by 0.3 for an early metal's d and 0.7 for a metal's p."}, "notes": ["Our DFT code projects the states on free atoms' orbitals, made orthogonal by Löwdin's method, and our own script averages over energy, so counts and shares are approximate.", "A shell's centre is the mean energy of the middle 80% of its filled states, over all its element's atoms, and its marks are the means around their 10% and 90% points. Its count includes its share of the bonds, so a formally empty shell has one too.", "Energies are from the valence-band top, and states are counted down to −12 eV. A shell may have gaps between its marks, so its centre is a mean and needn't be a level. Weight in a distant band can pull a mark far out, and the centre too.", "The shares of the highest filled and the lowest empty state are means over any states that are degenerate with them. Those within 0.3 eV can differ, since a flatter band nearby can outweigh that state.", "The rest of the states lies in shells that aren't named, such as most elements' outer s, or in no orbital, as between the atoms. Most metals' empty p shells aren't projected on, so their neighbours' counts and shares take in part of that weight.", "The remaining notes are on the crystal's structure and ground state.", "In a crystal of molecules, the gap in r²SCAN+rVV10 was typically 35 to 45% narrower than by G₀W₀ in our tests."], "caution": "Some of these results are doubtful; see the notes after them.", "structure": {"cell": {"a": 6.54, "b": 7.843, "c": 11.403, "alpha": 106.2, "beta": 100.4, "gamma": 93.04}, "sites": [["N", "2i", 0.2055, 0.1421, 0.1578], ["H", "2i", 0.0553, 0.7035, 0.0625], ["H", "2i", 0.0867, 0.1679, 0.541], ["H", "2i", 0.1522, 0.634, 0.369], ["H", "2i", 0.2546, 0.1317, 0.9836], ["H", "2i", 0.271, 0.609, 0.9004], ["H", "2i", 0.2921, 0.076, 0.3774], ["H", "2i", 0.3295, 0.594, 0.6876], ["H", "2i", 0.3335, 0.0702, 0.1683], ["H", "2i", 0.3738, 0.7675, 0.4692], ["H", "2i", 0.3344, 0.5391, 0.4611], ["Cr", "2i", 0.393, 0.1805, 0.7689], ["C", "2i", 0.018, 0.7314, 0.9739], ["C", "2i", 0.0408, 0.1989, 0.4537], ["C", "2i", 0.0822, 0.7177, 0.7691], ["C", "2i", 0.0956, 0.1892, 0.2508], ["C", "2i", 0.1357, 0.6798, 0.8839], ["C", "2i", 0.1366, 0.7075, 0.5624], ["C", "2i", 0.1547, 0.1779, 0.0497], ["C", "2i", 0.1564, 0.1475, 0.3631], ["C", "2i", 0.1954, 0.6671, 0.6728], ["C", "2i", 0.2555, 0.6579, 0.4598], ["O", "2i", 0.1602, 0.2257, 0.7758], ["O", "2i", 0.4122, 0.0832, 0.6297], ["O", "2i", 0.4732, 0.0622, 0.8605], ["Cl", "2i", 0.4039, 0.5692, 0.1668]], "relaxed_in": "r²SCAN+rVV10", "starting_structure": "a measured one from the Crystallography Open Database"}, "values": {"filled_shells": {"N 2p": {"electrons_per_atom": 3.4, "centre_eV": -6.39, "lower_mark_eV": -10.5, "upper_mark_eV": -2.2}, "H 1s": {"electrons_per_atom": 0.7, "centre_eV": -5.29, "lower_mark_eV": -9.8, "upper_mark_eV": -2.7}, "Cr 3d": {"electrons_per_atom": 4.0, "centre_eV": -3.93, "lower_mark_eV": -4.5, "upper_mark_eV": -3.4}, "C 2p": {"electrons_per_atom": 2.8, "centre_eV": -4.45, "lower_mark_eV": -9.0, "upper_mark_eV": -0.9}, "O 2p": {"electrons_per_atom": 4.6, "centre_eV": -2.53, "lower_mark_eV": -4.3, "upper_mark_eV": -1.0}, "Cl 3p": {"electrons_per_atom": 5.4, "centre_eV": -2.36, "lower_mark_eV": -3.8, "upper_mark_eV": -1.2}}, "shares_within_0.3_eV_of_the_valence_band_top_percent": {"C 2p": 88, "N 2p": 5, "H 1s": 3, "O 2p": 1, "Cl 3p": 1, "the rest": 1}, "shares_within_0.3_eV_of_the_conduction_band_bottom_percent": {"Cr 3d": 52, "O 2p": 37, "Cl 3p": 3, "C 2p": 3, "H 1s": 1, "N 2p": 1, "the rest": 4}, "shares_of_the_highest_filled_state_percent": {"C 2p": 90, "N 2p": 4, "H 1s": 3, "O 2p": 1, "Cr 3d": 1, "the rest": 1}, "shares_of_the_lowest_empty_state_percent": {"Cr 3d": 49, "O 2p": 33, "C 2p": 8, "Cl 3p": 3, "N 2p": 2, "the rest": 4}}, "ground_state": {"method": "r²SCAN+rVV10", "program": "our DFT code", "energy_above_hull_meV_per_atom": 261, "magnetic_order": "none"}, "notes_on_the_results": {"notes": ["What a shell has below the lowest energy that is counted, as in the 2s bands of N, O and F, is left out, so its count can be short. That limit may run through a band here, so the marks and centres of N 2p may depend on it.", "The remaining notes are on the crystal's structure and ground state.", "Its volume ends 7% smaller than in the measured structure from which it began. The calculation leaves out thermal and zero-point expansion."]}, "run_times": {"this_property": ["Our DFT code, r²SCAN+rVV10 single point with density of states (52 atoms, 48 k-points, 432-point k-mesh for the density of states): 2.0 min on 16 vCPUs (AMD EPYC)."]}}